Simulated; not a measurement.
{"formula": "CoFeSe4", "space_group": "P2/m", "property": "orbital make-up of the electronic states", "method": {"name": "r²SCAN+rVV10, with Löwdin's projections of the states", "program": "our DFT code", "known_error": "In our tests on 61 crystals, our DFT code and VASP agreed within 0.05 eV on a centre and 1 point on a share nine times in ten, but another choice of orbitals often changes a share by 10 to 60% of itself, and typically moves a centre by 0.1 eV, or by 0.3 for an early metal's d and 0.7 for a metal's p."}, "notes": ["Our DFT code projects the states on free atoms' orbitals, made orthogonal by Löwdin's method, and our own script averages over energy, so counts and shares are approximate.", "A shell's centre is the mean energy of the middle 80% of its filled states, over all its element's atoms, and its marks are the means around their 10% and 90% points. Its count includes its share of the bonds, so a formally empty shell has one too.", "Energies are from the Fermi level, and states are counted down to −12 eV, or −17 for Se 4p. A shell may have gaps between its marks, so its centre is a mean and needn't be a level. Weight in a distant band can pull a mark far out, and the centre too.", "Densities of states are of both spins, and are converged to about 5%, except beside narrow peaks and in dips. Those at the Fermi level are averaged over about 0.1 eV, so beside a steep edge they take in its tail.", "The rest of the states lies in shells that aren't named, such as most elements' outer s, or in no orbital, as between the atoms. Most metals' empty p shells aren't projected on, so their neighbours' counts and shares take in part of that weight.", "These states are calculated without spin–orbit coupling, which would split Se 4p.", "The remaining notes are on the crystal's structure and ground state.", "Without a U, r²SCAN+rVV10 can turn an insulating sulfide or selenide with moments into a metal, as r²SCAN did GaV₄S₈ in our tests, though most such metals had no gap in HSE06 either.", "r²SCAN+rVV10 can give a metal moments that are too large, or that the real one lacks, and can choose the wrong order."], "caution": "The crystal's structure or ground state is in some doubt; see the notes after the results.", "values": {"filled_shells": {"Co 3d": {"electrons_per_atom": 7.7, "centre_eV": -1.77, "lower_mark_eV": -3.8, "upper_mark_eV": -0.6}, "Fe 3d": {"electrons_per_atom": 6.4, "centre_eV": -3.23, "lower_mark_eV": -5.0, "upper_mark_eV": -0.8}, "Se 4p": {"electrons_per_atom": 4.4, "centre_eV": -3.46, "lower_mark_eV": -5.8, "upper_mark_eV": -0.9}}, "states_at_the_fermi_level_per_eV_per_atom": 0.46, "mean_states_per_eV_per_atom_in_ranges_from_the_fermi_level": {"−1.5 to 0 eV": 0.94, "−0.3 to 0 eV": 0.56, "0 to 0.3 eV": 0.36, "0 to 1.5 eV": 0.58}, "shares_at_the_fermi_level_percent": {"Se 4p": 49, "Fe 3d": 31, "Co 3d": 17, "the rest": 3}, "states_at_the_fermi_level_per_eV_per_atom_of_its_element": {"Co 3d": 0.47, "Fe 3d": 0.85, "Se 4p": 0.34}}, "structure": {"cell": {"a": 5.214, "b": 3.51, "c": 6.085, "beta": 90.29}, "sites": [["Co", "1a", 0, 0, 0], ["Fe", "1f", 0, 0.5, 0.5], ["Se", "2m", 0.2462, 0, 0.3279], ["Se", "2n", 0.2431, 0.5, 0.8412]], "relaxed_in": "r²SCAN+rVV10", "starting_structure": "a calculated one from the Alexandria database"}, "ground_state": {"method": "r²SCAN+rVV10", "program": "our DFT code", "energy_above_hull_meV_per_atom": 69, "magnetic_order": "antiferromagnetic"}, "notes_on_the_results": {"notes": ["Within 1.5 eV of the Fermi level the density of states, per eV and atom and averaged over about 0.1 eV, is highest (1.69) at −1.15 eV. It stays above half of that from −1.38 to −0.78 eV. Within 1.5 eV of the Fermi level it is lowest (0.33) at +0.20 eV.", "The remaining notes are on the crystal's structure and ground state.", "In its magnetic order, a distortion shifts atoms by up to 0.02 Å, which is averaged out in the structure that is given."]}, "run_times": {"this_property": ["Our DFT code, r²SCAN+rVV10 single point with density of states (24 atoms, 7×7×7 k-mesh, 12×12×12 k-mesh for the density of states, spin-polarised): 6.3 min on 16 vCPUs (AMD EPYC)."]}}